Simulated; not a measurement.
{"formula": "Cs2ThI6", "space_group": "Fm-3m", "property": "refractive index and optical absorption", "method": {"name": "r²SCAN+rVV10 by independent particles, moved to HSE06's gap, without excitons, local fields, phonons or spin–orbit coupling", "program": "dft", "known_error": "In our tests on 54 crystals with direct gaps over 1.2 eV, it missed the refractive index measured below the gap by 3% on average, while Abbe numbers were about a quarter too high, and absorption near the edge was often only half the measured."}, "notes": ["If p, d or f levels of I form a band edge, spin–orbit coupling mixes them, which can brighten a weak or forbidden transition, though not one that parity forbids.", "The onsets share the error of HSE06's gap. In our tests on 150 semiconductors to which it gave 1 to 4 eV, HSE06 missed the measured gap by 0.3 eV on average, and was up to about 1 eV too narrow in ionic ones.", "The remaining notes are on the crystal's structure and ground state.", "The gap of a halide in r²SCAN+rVV10 is typically 25 to 35% too narrow, by our tests.", "With spin–orbit coupling a gap in r²SCAN+rVV10 is usually too narrow, so it needn't be nearer the real one than the gap without."], "caution": "Some of these results are doubtful; see the notes after them.", "structure": {"cell": {"a": 11.944}, "sites": [["Cs", "8c", 0.25, 0.25, 0.25], ["Th", "4a", 0, 0, 0], ["I", "24e", 0.256, 0, 0]], "relaxed_in": "r²SCAN+rVV10", "starting_structure": "a calculated one from the Open Quantum Materials Database"}, "values": {"refractive_index_at_long_wavelengths": 1.99, "electronic_permittivity": 3.95, "refractive_index_at_589_nm": 2.07, "abbe_number": 16, "onset_of_direct_absorption_at_1_per_μm_eV": 4.04, "onset_above_band_gap_eV": 0.21, "onset_of_direct_absorption_at_10_per_μm_eV": 4.18, "direct_absorption_at_589_nm_per_μm": 0, "efficiency_of_an_ideal_solar_cell_0.5_μm_thick_by_direct_absorption_percent": 0.0}, "ground_state": {"method": "r²SCAN+rVV10", "program": "dft", "energy_above_hull_meV_per_atom": 0, "magnetic_order": "none"}, "notes_on_the_results": {"notes": ["Every transition is moved up by 0.41 eV, which makes the least direct gap 3.83 eV, as in HSE06. That is also its band gap.", "The transition across r²SCAN+rVV10's least direct gap, at Γ, is forbidden or nearly so: its Kane energy 2|p|²/m is under 0.01 eV. The first transition at that point whose mean Kane energy is 1 eV or more lies 0.31 eV higher.", "Up to 11 eV, the mean ε₂, smoothed by 0.1 eV, has peaks of 6.2 at 4.6 eV and 6.4 at 7.3 eV.", "Spin–orbit coupling, which is left out, narrows the least direct gap by 0.27 eV, and may move the onsets by as much."]}, "run_times": {"this_property": ["HSE06 single point with band energies (9 atoms, 16 k-points, bands at 2 k-points): 17 s on 16 vCPUs (Intel Xeon).", "r²SCAN+rVV10 single point with independent-particle optics (9 atoms, 4×4×4 k-mesh, 148 bands, k·p interpolation between the k-points): 80 s on 4 vCPUs (Intel Xeon).", "r²SCAN+rVV10 single point with independent-particle optics (9 atoms, 4×4×4 k-mesh, 1 k-point for the optics, 39 empty bands): 42 s on 4 vCPUs (Intel Xeon).", "Together these used 13 vCPU-minutes."]}}